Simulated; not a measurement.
{"material": "amorphous Hf₀.₅Zr₀.₅O₁.₂₂N₀.₅₂ on GaN", "family": "amorphous insulators on GaN and silicon carbide", "design": {"channel": "GaN", "host": "Hf", "guest": "Zr", "share": 0.5, "nitrogen": 0.3}, "what": "one periodic stack of amorphous Hf₀.₅Zr₀.₅O₁.₂₂N₀.₅₂ and GaN(0001), with two interfaces", "formula": "Ga120Hf20Zr20H18N144O53", "method": "Quenched from the melt with the learned potential PET-MAD, and partly relaxed in r²SCAN with the channel's inner planes held. The barriers use this stack's line-up, HSE06 edges for the channel, and dielectric-dependent PBE0 edges for the vibrating glass. The channel is two mirrored halves, whose backs are capped with hydrogen and face each other across a gap.", "check_against_measurements": {"summary": "Barriers for holes were compared with 18 photoemission values from three groups, mostly of simple oxides on GaN. A change of insulator within one group's values was 0.63 eV off, against 1.03 eV for predicting no change, but among the metal oxides alone it was hardly better than predicting no change. Barriers for electrons failed the same check (1.6 eV off, no better than no change), and oxynitrides, the interface's own dipole and the other properties are unchecked.", "properties": {"barrier for holes": {"bar": "missed, with an error in a change of 0.63 eV, where 0.5 was allowed and predicting no change gives 1.03", "least_change_taken_as_resolved": "0.65 eV"}}, "failed": {"barrier for electrons": "an error in a change of 1.63 eV, against a bar of 0.50 and 1.60 for predicting no change"}}, "known_limit": "Against 12 measured cases on GaN and SiC, ten of this method's conduction edges were within about 0.8 eV, as often high as low. MgO's was about 3 eV too low, and that of an oxide of Al and Ti 1.5 eV too high. So a change in the barrier for electrons between insulators was no better than predicting none.", "caveats": ["By our own rule, a cell is partly crystallised if its cations' strongest Bragg peak is over half a perfect crystal's. Glassy ones have 0.15 to 0.4 of it, and some lie between.", "The hybrid's gaps of these glasses can miss those of real films by about 2 eV either way. Silica's is 9.9 eV against a measured 8.9 (Afanas'ev and Stesmans, 2000), and MgO's barriers on GaN are 2.3 eV for holes and 0.1 for electrons, against a measured 1.2 and 2.8 (Supardan and colleagues, 2019)."], "against_photoemission": "This very pair wasn't compared. In the check's HfO₂ on GaN, the barrier for holes is 0.31 eV above the median of 2 series of measurements (whose values span 1.3 eV). In the check's ZrO₂ on GaN, the insulator's conduction edge over the channel's valence edge is 0.32 eV below one group's measured value, and the barrier for holes is 0.75 eV above one group's measured value. Nitrogen moves the valence edge, and this design may miss by another amount.", "quench_ps": 13.8, "partly_crystallised": false, "strongest_bragg_peak_of_the_cations": 0.328, "barriers_ev": {"electrons": 0.067, "holes": 0.864}, "r2scan_gap_at_one_k_point_ev": 2.43, "largest_force_left_ev_angstrom": 0.099, "structure_from_learned_potential": {"lattice_angstrom": [[9.567, 5.524, 0.0], [-9.567, 5.524, 0.0], [0.0, 0.0, 44.853]], "sites_fractional": [["Ga", 0.0021, 0.501, 0.6271], ["Ga", 0.1697, 0.8394, 0.6268], ["Ga", 0.9989, 0.0006, 0.6263], ["Ga", 0.1691, 0.3344, 0.6255], ["Ga", 0.332, 0.668, 0.6246], ["Ga", 0.3331, 0.1669, 0.6243], ["Ga", 0.4985, 0.4996, 0.6214], ["Ga", 0.6671, 0.8369, 0.6244], ["Ga", 0.5022, 0.0031, 0.6243], ["Ga", 0.6647, 0.3317, 0.6273], ["Ga", 0.8352, 0.6681, 0.6259], ["Ga", 0.8341, 0.1696, 0.6281], ["N", 0.1659, 0.6694, 0.6118], ["N", 0.334, 0.0007, 0.6103], ["N", 0.1651, 0.1672, 0.6109], ["N", 0.3324, 0.5025, 0.6102], ["N", 0.5, 0.8325, 0.6109], ["N", 0.5017, 0.3338, 0.6103], ["N", 0.6691, 0.6702, 0.6116], ["N", 0.8324, 0.0025, 0.6117], ["N", 0.6703, 0.1691, 0.611], ["N", 0.8337, 0.5002, 0.6126], ["N", 0.9992, 0.8341, 0.6114], ["N", 0.0015, 0.3347, 0.6122], ["Ga", 0.166, 0.6671, 0.5681], ["Ga", 0.333, 0.9996, 0.5674], ["Ga", 0.1663, 0.1667, 0.5677], ["Ga", 0.3323, 0.5001, 0.5669], ["Ga", 0.4999, 0.8332, 0.5673], ["Ga", 0.5006, 0.3323, 0.5672], ["Ga", 0.6681, 0.668, 0.5674], ["Ga", 0.8338, 0.0013, 0.5681], ["Ga", 0.6679, 0.1674, 0.568], ["Ga", 0.8332, 0.4996, 0.5685], ["Ga", 0.0002, 0.8336, 0.568], ["Ga", 0.9998, 0.3332, 0.5684], ["N", 0.0, 0.5, 0.5534], ["N", 0.1667, 0.8333, 0.5534], ["N", 0.0, 0.0, 0.5534], ["N", 0.1667, 0.3333, 0.5534], ["N", 0.3333, 0.6667, 0.5534], ["N", 0.3333, 0.1667, 0.5534], ["N", 0.5, 0.5, 0.5534], ["N", 0.6667, 0.8333, 0.5534], ["N", 0.5, 0.0, 0.5534], ["N", 0.6667, 0.3333, 0.5534], ["N", 0.8333, 0.6667, 0.5534], ["N", 0.8333, 0.1667, 0.5534], ["Ga", 0.0, 0.5, 0.5097], ["Ga", 0.1667, 0.8333, 0.5097], ["Ga", 0.0, 0.0, 0.5097], ["Ga", 0.1667, 0.3333, 0.5097], ["Ga", 0.3333, 0.6667, 0.5097], ["Ga", 0.3333, 0.1667, 0.5097], ["Ga", 0.5, 0.5, 0.5097], ["Ga", 0.6667, 0.8333, 0.5097], ["Ga", 0.5, 0.0, 0.5097], ["Ga", 0.6667, 0.3333, 0.5097], ["Ga", 0.8333, 0.6667, 0.5097], ["Ga", 0.8333, 0.1667, 0.5097], ["N", 0.1667, 0.6667, 0.4955], ["N", 0.3333, 1.0, 0.4955], ["N", 0.1667, 0.1667, 0.4955], ["N", 0.3333, 0.5, 0.4955], ["N", 0.5, 0.8333, 0.4955], ["N", 0.5, 0.3333, 0.4955], ["N", 0.6667, 0.6667, 0.4955], ["N", 0.8333, 1.0, 0.4955], ["N", 0.6667, 0.1667, 0.4955], ["N", 0.8333, 0.5, 0.4955], ["N", 0.0, 0.8333, 0.4955], ["N", 1.0, 0.3333, 0.4955], ["Ga", 0.1667, 0.6667, 0.4518], ["Ga", 0.3333, 1.0, 0.4518], ["Ga", 0.1667, 0.1667, 0.4518], ["Ga", 0.3333, 0.5, 0.4518], ["Ga", 0.5, 0.8333, 0.4518], ["Ga", 0.5, 0.3333, 0.4518], ["Ga", 0.6667, 0.6667, 0.4518], ["Ga", 0.8333, 1.0, 0.4518], ["Ga", 0.6667, 0.1667, 0.4518], ["Ga", 0.8333, 0.5, 0.4518], ["Ga", 0.0, 0.8333, 0.4518], ["Ga", 1.0, 0.3333, 0.4518], ["N", 0.0, 0.5, 0.4376], ["N", 0.1667, 0.8333, 0.4376], ["N", 0.0, 0.0, 0.4376], ["N", 0.1667, 0.3333, 0.4376], ["N", 0.3333, 0.6667, 0.4376], ["N", 0.3333, 0.1667, 0.4376], ["N", 0.5, 0.5, 0.4376], ["N", 0.6667, 0.8333, 0.4376], ["N", 0.5, 0.0, 0.4376], ["N", 0.6667, 0.3333, 0.4376], ["N", 0.8333, 0.6667, 0.4376], ["N", 0.8333, 0.1667, 0.4376], ["Ga", 0.0, 0.5, 0.3939], ["Ga", 0.1667, 0.8333, 0.3939], ["Ga", 0.0, 0.0, 0.3939], ["Ga", 0.1667, 0.3333, 0.3939], ["Ga", 0.3333, 0.6667, 0.3939], ["Ga", 0.3333, 0.1667, 0.3939], ["Ga", 0.5, 0.5, 0.3939], ["Ga", 0.6667, 0.8333, 0.3939], ["Ga", 0.5, 0.0, 0.3939], ["Ga", 0.6667, 0.3333, 0.3939], ["Ga", 0.8333, 0.6667, 0.3939], ["Ga", 0.8333, 0.1667, 0.3939], ["N", 0.1667, 0.6667, 0.3797], ["N", 0.3333, 1.0, 0.3797], ["N", 0.1667, 0.1667, 0.3797], ["N", 0.3333, 0.5, 0.3797], ["N", 0.5, 0.8333, 0.3797], ["N", 0.5, 0.3333, 0.3797], ["N", 0.6667, 0.6667, 0.3797], ["N", 0.8333, 1.0, 0.3797], ["N", 0.6667, 0.1667, 0.3797], ["N", 0.8333, 0.5, 0.3797], ["N", 0.0, 0.8333, 0.3797], ["N", 1.0, 0.3333, 0.3797], ["H", 0.3333, 1.0, 0.3569], ["H", 0.1667, 0.1667, 0.3569], ["H", 0.3333, 0.5, 0.3569], ["H", 0.5, 0.8333, 0.3569], ["H", 0.6667, 0.6667, 0.3569], ["H", 0.6667, 0.1667, 0.3569], ["H", 0.8333, 0.5, 0.3569], ["H", 0.0, 0.8333, 0.3569], ["H", 1.0, 0.3333, 0.3569], ["Ga", 0.996, 0.4972, 0.0001], ["Ga", 0.1629, 0.8302, 0.0007], ["Ga", 0.9973, 0.9971, 0.0012], ["Ga", 0.1642, 0.3303, 0.0029], ["Ga", 0.3332, 0.6649, 0.9995], ["Ga", 0.328, 0.1646, 1.0], ["Ga", 0.4946, 0.4967, 0.9961], ["Ga", 0.6658, 0.8342, 0.0004], ["Ga", 0.4992, 0.9994, 0.9988], ["Ga", 0.6655, 0.3333, 0.9995], ["Ga", 0.8322, 0.6653, 0.9984], ["Ga", 0.8321, 0.1665, 0.0023], ["N", 0.1661, 0.6645, 0.0137], ["N", 0.3317, 0.9992, 0.0137], ["N", 0.1647, 0.1635, 0.0154], ["N", 0.3325, 0.4995, 0.0141], ["N", 0.4981, 0.8331, 0.0142], ["N", 0.4968, 0.3326, 0.0128], ["N", 0.6628, 0.6637, 0.0123], ["N", 0.8313, 0.9982, 0.0149], ["N", 0.6638, 0.1665, 0.0142], ["N", 0.8294, 0.4986, 0.0146], ["N", 0.9969, 0.8288, 0.0147], ["N", 0.9985, 0.3319, 0.0158], ["Ga", 0.1668, 0.6662, 0.0575], ["Ga", 0.3334, 0.0001, 0.0575], ["Ga", 0.1668, 0.1659, 0.0585], ["Ga", 0.3344, 0.5008, 0.0576], ["Ga", 0.4997, 0.8335, 0.0577], ["Ga", 0.4999, 0.334, 0.057], ["Ga", 0.6662, 0.6657, 0.0567], ["Ga", 0.833, 0.9994, 0.0582], ["Ga", 0.6659, 0.1669, 0.0578], ["Ga", 0.8328, 0.5, 0.0577], ["Ga", 0.9992, 0.8319, 0.0579], ["Ga", 0.9999, 0.3336, 0.0586], ["N", 0.0, 0.5, 0.0722], ["N", 0.1667, 0.8333, 0.0722], ["N", 0.0, 0.0, 0.0722], ["N", 0.1667, 0.3333, 0.0722], ["N", 0.3333, 0.6667, 0.0722], ["N", 0.3333, 0.1667, 0.0722], ["N", 0.5, 0.5, 0.0722], ["N", 0.6667, 0.8333, 0.0722], ["N", 0.5, 0.0, 0.0722], ["N", 0.6667, 0.3333, 0.0722], ["N", 0.8333, 0.6667, 0.0722], ["N", 0.8333, 0.1667, 0.0722], ["Ga", 0.0, 0.5, 0.1158], ["Ga", 0.1667, 0.8333, 0.1158], ["Ga", 0.0, 0.0, 0.1158], ["Ga", 0.1667, 0.3333, 0.1158], ["Ga", 0.3333, 0.6667, 0.1158], ["Ga", 0.3333, 0.1667, 0.1158], ["Ga", 0.5, 0.5, 0.1158], ["Ga", 0.6667, 0.8333, 0.1158], ["Ga", 0.5, 0.0, 0.1158], ["Ga", 0.6667, 0.3333, 0.1158], ["Ga", 0.8333, 0.6667, 0.1158], ["Ga", 0.8333, 0.1667, 0.1158], ["N", 0.1667, 0.6667, 0.1301], ["N", 0.3333, 1.0, 0.1301], ["N", 0.1667, 0.1667, 0.1301], ["N", 0.3333, 0.5, 0.1301], ["N", 0.5, 0.8333, 0.1301], ["N", 0.5, 0.3333, 0.1301], ["N", 0.6667, 0.6667, 0.1301], ["N", 0.8333, 1.0, 0.1301], ["N", 0.6667, 0.1667, 0.1301], ["N", 0.8333, 0.5, 0.1301], ["N", 0.0, 0.8333, 0.1301], ["N", 1.0, 0.3333, 0.1301], ["Ga", 0.1667, 0.6667, 0.1737], ["Ga", 0.3333, 1.0, 0.1737], ["Ga", 0.1667, 0.1667, 0.1737], ["Ga", 0.3333, 0.5, 0.1737], ["Ga", 0.5, 0.8333, 0.1737], ["Ga", 0.5, 0.3333, 0.1737], ["Ga", 0.6667, 0.6667, 0.1737], ["Ga", 0.8333, 1.0, 0.1737], ["Ga", 0.6667, 0.1667, 0.1737], ["Ga", 0.8333, 0.5, 0.1737], ["Ga", 0.0, 0.8333, 0.1737], ["Ga", 1.0, 0.3333, 0.1737], ["N", 0.0, 0.5, 0.188], ["N", 0.1667, 0.8333, 0.188], ["N", 0.0, 0.0, 0.188], ["N", 0.1667, 0.3333, 0.188], ["N", 0.3333, 0.6667, 0.188], ["N", 0.3333, 0.1667, 0.188], ["N", 0.5, 0.5, 0.188], ["N", 0.6667, 0.8333, 0.188], ["N", 0.5, 0.0, 0.188], ["N", 0.6667, 0.3333, 0.188], ["N", 0.8333, 0.6667, 0.188], ["N", 0.8333, 0.1667, 0.188], ["Ga", 0.0, 0.5, 0.2316], ["Ga", 0.1667, 0.8333, 0.2316], ["Ga", 0.0, 0.0, 0.2316], ["Ga", 0.1667, 0.3333, 0.2316], ["Ga", 0.3333, 0.6667, 0.2316], ["Ga", 0.3333, 0.1667, 0.2316], ["Ga", 0.5, 0.5, 0.2316], ["Ga", 0.6667, 0.8333, 0.2316], ["Ga", 0.5, 0.0, 0.2316], ["Ga", 0.6667, 0.3333, 0.2316], ["Ga", 0.8333, 0.6667, 0.2316], ["Ga", 0.8333, 0.1667, 0.2316], ["N", 0.1667, 0.6667, 0.2459], ["N", 0.3333, 1.0, 0.2459], ["N", 0.1667, 0.1667, 0.2459], ["N", 0.3333, 0.5, 0.2459], ["N", 0.5, 0.8333, 0.2459], ["N", 0.5, 0.3333, 0.2459], ["N", 0.6667, 0.6667, 0.2459], ["N", 0.8333, 1.0, 0.2459], ["N", 0.6667, 0.1667, 0.2459], ["N", 0.8333, 0.5, 0.2459], ["N", 0.0, 0.8333, 0.2459], ["N", 1.0, 0.3333, 0.2459], ["H", 0.3333, 1.0, 0.2686], ["H", 0.1667, 0.1667, 0.2686], ["H", 0.3333, 0.5, 0.2686], ["H", 0.5, 0.8333, 0.2686], ["H", 0.6667, 0.6667, 0.2686], ["H", 0.6667, 0.1667, 0.2686], ["H", 0.8333, 0.5, 0.2686], ["H", 0.0, 0.8333, 0.2686], ["H", 1.0, 0.3333, 0.2686], ["O", 0.8788, 0.6183, 0.7794], ["N", 0.5776, 0.4683, 0.8373], ["Hf", 0.6471, 0.649, 0.6893], ["O", 0.1345, 0.1408, 0.91], ["Zr", 0.1212, 0.9627, 0.9317], ["O", 0.6541, 0.2021, 0.7251], ["O", 0.266, 0.4922, 0.8315], ["Hf", 0.7398, 0.4449, 0.8133], ["O", 0.751, 0.8627, 0.7782], ["O", 0.4375, 0.2927, 0.9042], ["Zr", 0.5216, 0.676, 0.9337], ["N", 0.7465, 0.7198, 0.7319], ["O", 0.7176, 0.4954, 0.896], ["O", 0.5948, 0.3952, 0.7786], ["Zr", 0.826, 0.9836, 0.8149], ["O", 0.7262, 0.0472, 0.8497], ["O", 0.0059, 0.3606, 0.7285], ["O", 0.8213, 0.6627, 0.6694], ["N", 0.9419, 0.4408, 0.9002], ["Hf", 0.3955, 0.4305, 0.8139], ["Hf", 0.9262, 0.8818, 0.7521], ["O", 0.7344, 0.8129, 0.8436], ["N", 0.4372, 0.8429, 0.8383], ["Zr", 0.4843, 0.1578, 0.9331], ["Zr", 0.1324, 0.5213, 0.8786], ["O", 0.0076, 0.1829, 0.7947], ["Hf", 0.5862, 0.8315, 0.8701], ["O", 0.9773, 0.8702, 0.8988], ["O", 0.4636, 0.6106, 0.789], ["Zr", 0.1786, 0.5051, 0.6935], ["O", 0.1528, 0.9037, 0.8393], ["O", 0.8354, 0.6498, 0.9575], ["O", 0.8641, 0.6167, 0.8385], ["N", 0.1718, 0.6629, 0.7227], ["Hf", 0.5736, 0.7426, 0.7542], ["N", 0.9729, 0.4721, 0.9591], ["O", 0.1738, 0.8357, 0.9587], ["Hf", 0.4784, 0.8367, 0.6916], ["O", 0.5041, 0.8565, 0.9093], ["N", 0.685, 0.2813, 0.8421], ["Zr", 0.8499, 0.0217, 0.6925], ["O", 0.484, 0.6648, 0.7144], ["N", 0.3322, 0.1685, 0.6664], ["N", 0.2245, 0.7163, 0.894], ["Hf", 0.2996, 0.3291, 0.9307], ["O", 0.9849, 0.9013, 0.797], ["Hf", 0.8227, 0.4941, 0.9351], ["N", 0.462, 0.4919, 0.9539], ["O", 0.3309, 0.6699, 0.6675], ["Zr", 0.7208, 0.5263, 0.7444], ["N", 0.8469, 0.1754, 0.6713], ["Zr", 0.9548, 0.0316, 0.8872], ["Zr", 0.1646, 0.0875, 0.813], ["Hf", 0.2383, 0.8572, 0.7454], ["O", 0.3188, 0.1669, 0.9568], ["O", 0.1662, 0.7256, 0.7818], ["O", 0.5581, 0.4554, 0.7153], ["Zr", 0.0062, 0.3354, 0.9376], ["O", 0.4286, 0.0824, 0.8486], ["N", 0.5043, 0.0069, 0.9563], ["Hf", 0.811, 0.2654, 0.8771], ["O", 0.6607, 0.8469, 0.9582], ["N", 0.3199, 0.9918, 0.9078], ["O", 0.6562, 0.9326, 0.7252], ["Zr", 0.0439, 0.3703, 0.8122], ["N", 0.1515, 0.8494, 0.6687], ["O", 0.4985, 0.504, 0.6631], ["N", 0.8661, 0.5057, 0.7234], ["N", 0.9908, 0.0026, 0.6684], ["Hf", 0.3213, 0.8237, 0.9331], ["O", 0.154, 0.3128, 0.9616], ["Hf", 0.031, 0.7368, 0.8139], ["O", 0.717, 0.0703, 0.7919], ["Zr", 0.0095, 0.6801, 0.6917], ["O", 0.4245, 0.9511, 0.7232], ["O", 0.1989, 0.4247, 0.9084], ["O", 0.2566, 0.3899, 0.7219], ["O", 0.3156, 0.2446, 0.8404], ["O", 0.3558, 0.683, 0.9571], ["Hf", 0.1523, 0.0099, 0.691], ["O", 0.5147, 0.1148, 0.7839], ["Hf", 0.5789, 0.0713, 0.8244], ["O", 0.8861, 0.1684, 0.9057], ["Hf", 0.6907, 0.0221, 0.9322], ["N", 0.4968, 0.9885, 0.6657], ["O", 0.2089, 0.3662, 0.6666], ["Hf", 0.1106, 0.2679, 0.7506], ["N", 0.5442, 0.643, 0.8877], ["Zr", 0.7037, 0.6254, 0.8685], ["O", 0.8355, 0.1622, 0.9608], ["O", 0.8969, 0.4034, 0.7947], ["Hf", 0.2905, 0.888, 0.8674], ["Hf", 0.491, 0.1408, 0.6897], ["O", 0.2479, 0.0123, 0.7798], ["O", 0.7489, 0.9164, 0.9011], ["Zr", 0.019, 0.5304, 0.754], ["Zr", 0.3649, 0.3423, 0.6911], ["O", 0.6431, 0.1633, 0.9056], ["O", 0.4558, 0.8306, 0.7707], ["N", 0.3384, 0.1558, 0.722], ["N", 0.6564, 0.3075, 0.6692], ["Zr", 0.3231, 0.6881, 0.8062], ["O", 0.9922, 0.3211, 0.8539], ["N", 0.9901, 0.0706, 0.7318], ["O", 0.6568, 0.3342, 0.9566], ["N", 0.0117, 0.5025, 0.6707], ["Zr", 0.4956, 0.2807, 0.8632], ["Zr", 0.4043, 0.2046, 0.7636], ["O", 0.1616, 0.4741, 0.776], ["O", 0.007, 0.9822, 0.9614], ["O", 0.6601, 0.8312, 0.67], ["O", 0.1283, 0.6224, 0.8324], ["Zr", 0.8215, 0.3296, 0.6927], ["Hf", 0.6046, 0.0449, 0.7535], ["N", 0.0663, 0.8481, 0.7273], ["O", 0.0038, 0.0592, 0.8433], ["N", 0.2773, 0.2732, 0.7827]]}, "structure_after_r2scan": {"lattice_angstrom": [[9.567, 5.524, 0.0], [-9.567, 5.524, 0.0], [0.0, 0.0, 44.853]], "sites_fractional": [["Ga", 0.0041, 0.501, 0.6272], ["Ga", 0.1704, 0.8392, 0.6267], ["Ga", 0.0007, 0.0005, 0.6262], ["Ga", 0.1712, 0.3345, 0.6255], ["Ga", 0.3339, 0.668, 0.6247], ["Ga", 0.335, 0.1671, 0.6246], ["Ga", 0.5005, 0.4999, 0.6215], ["Ga", 0.6685, 0.8367, 0.6249], ["Ga", 0.5037, 0.0025, 0.6244], ["Ga", 0.6668, 0.3311, 0.6272], ["Ga", 0.837, 0.6679, 0.6258], ["Ga", 0.8359, 0.1695, 0.6282], ["N", 0.1679, 0.6695, 0.6119], ["N", 0.3357, 0.001, 0.6103], ["N", 0.1671, 0.1674, 0.611], ["N", 0.3345, 0.5028, 0.6102], ["N", 0.5017, 0.8322, 0.611], ["N", 0.5034, 0.3342, 0.6104], ["N", 0.6709, 0.6705, 0.6117], ["N", 0.8337, 0.0023, 0.6119], ["N", 0.672, 0.1687, 0.611], ["N", 0.8356, 0.5002, 0.6126], ["N", 0.0004, 0.834, 0.6112], ["N", 0.0036, 0.3348, 0.6123], ["Ga", 0.1662, 0.6672, 0.5682], ["Ga", 0.3332, 0.9997, 0.5675], ["Ga", 0.1666, 0.1668, 0.5677], ["Ga", 0.3325, 0.5002, 0.567], ["Ga", 0.5002, 0.8332, 0.5675], ["Ga", 0.5008, 0.3323, 0.5673], ["Ga", 0.6683, 0.6681, 0.5675], ["Ga", 0.8338, 0.0013, 0.5682], ["Ga", 0.668, 0.1673, 0.568], ["Ga", 0.8335, 0.4996, 0.5685], ["Ga", 0.0003, 0.8337, 0.568], ["Ga", 0.0, 0.3333, 0.5685], ["N", 0.0, 0.5, 0.5534], ["N", 0.1667, 0.8333, 0.5534], ["N", 0.0, 0.0, 0.5534], ["N", 0.1667, 0.3333, 0.5534], ["N", 0.3333, 0.6667, 0.5534], ["N", 0.3333, 0.1667, 0.5534], ["N", 0.5, 0.5, 0.5534], ["N", 0.6667, 0.8333, 0.5534], ["N", 0.5, 0.0, 0.5534], ["N", 0.6667, 0.3333, 0.5534], ["N", 0.8333, 0.6667, 0.5534], ["N", 0.8333, 0.1667, 0.5534], ["Ga", 0.0, 0.5, 0.5097], ["Ga", 0.1667, 0.8333, 0.5097], ["Ga", 0.0, 0.0, 0.5097], ["Ga", 0.1667, 0.3333, 0.5097], ["Ga", 0.3333, 0.6667, 0.5097], ["Ga", 0.3333, 0.1667, 0.5097], ["Ga", 0.5, 0.5, 0.5097], ["Ga", 0.6667, 0.8333, 0.5097], ["Ga", 0.5, 0.0, 0.5097], ["Ga", 0.6667, 0.3333, 0.5097], ["Ga", 0.8333, 0.6667, 0.5097], ["Ga", 0.8333, 0.1667, 0.5097], ["N", 0.1667, 0.6667, 0.4955], ["N", 0.3333, 1.0, 0.4955], ["N", 0.1667, 0.1667, 0.4955], ["N", 0.3333, 0.5, 0.4955], ["N", 0.5, 0.8333, 0.4955], ["N", 0.5, 0.3333, 0.4955], ["N", 0.6667, 0.6667, 0.4955], ["N", 0.8333, 1.0, 0.4955], ["N", 0.6667, 0.1667, 0.4955], ["N", 0.8333, 0.5, 0.4955], ["N", 0.0, 0.8333, 0.4955], ["N", 1.0, 0.3333, 0.4955], ["Ga", 0.1667, 0.6667, 0.4518], ["Ga", 0.3333, 1.0, 0.4518], ["Ga", 0.1667, 0.1667, 0.4518], ["Ga", 0.3333, 0.5, 0.4518], ["Ga", 0.5, 0.8333, 0.4518], ["Ga", 0.5, 0.3333, 0.4518], ["Ga", 0.6667, 0.6667, 0.4518], ["Ga", 0.8333, 1.0, 0.4518], ["Ga", 0.6667, 0.1667, 0.4518], ["Ga", 0.8333, 0.5, 0.4518], ["Ga", 0.0, 0.8333, 0.4518], ["Ga", 1.0, 0.3333, 0.4518], ["N", 0.0, 0.5, 0.4376], ["N", 0.1667, 0.8333, 0.4376], ["N", 0.0, 0.0, 0.4376], ["N", 0.1667, 0.3333, 0.4376], ["N", 0.3333, 0.6667, 0.4376], ["N", 0.3333, 0.1667, 0.4376], ["N", 0.5, 0.5, 0.4376], ["N", 0.6667, 0.8333, 0.4376], ["N", 0.5, 0.0, 0.4376], ["N", 0.6667, 0.3333, 0.4376], ["N", 0.8333, 0.6667, 0.4376], ["N", 0.8333, 0.1667, 0.4376], ["Ga", 0.0, 0.5, 0.3939], ["Ga", 0.1667, 0.8333, 0.3939], ["Ga", 0.0, 0.0, 0.3939], ["Ga", 0.1667, 0.3333, 0.3939], ["Ga", 0.3333, 0.6667, 0.3939], ["Ga", 0.3333, 0.1667, 0.3939], ["Ga", 0.5, 0.5, 0.3939], ["Ga", 0.6667, 0.8333, 0.3939], ["Ga", 0.5, 0.0, 0.3939], ["Ga", 0.6667, 0.3333, 0.3939], ["Ga", 0.8333, 0.6667, 0.3939], ["Ga", 0.8333, 0.1667, 0.3939], ["N", 0.1667, 0.6667, 0.3797], ["N", 0.3333, 1.0, 0.3797], ["N", 0.1667, 0.1667, 0.3797], ["N", 0.3333, 0.5, 0.3797], ["N", 0.5, 0.8333, 0.3797], ["N", 0.5, 0.3333, 0.3797], ["N", 0.6667, 0.6667, 0.3797], ["N", 0.8333, 1.0, 0.3797], ["N", 0.6667, 0.1667, 0.3797], ["N", 0.8333, 0.5, 0.3797], ["N", 0.0, 0.8333, 0.3797], ["N", 1.0, 0.3333, 0.3797], ["H", 0.3333, 1.0, 0.3569], ["H", 0.1667, 0.1667, 0.3569], ["H", 0.3333, 0.5, 0.3569], ["H", 0.5, 0.8333, 0.3569], ["H", 0.6667, 0.6667, 0.3569], ["H", 0.6667, 0.1667, 0.3569], ["H", 0.8333, 0.5, 0.3569], ["H", 0.0, 0.8333, 0.3569], ["H", 1.0, 0.3333, 0.3569], ["Ga", 0.9958, 0.4973, 0.9999], ["Ga", 0.1631, 0.8307, 0.0007], ["Ga", 0.9982, 0.9976, 0.0011], ["Ga", 0.1648, 0.3308, 0.003], ["Ga", 0.3337, 0.6657, 0.9998], ["Ga", 0.3285, 0.1652, 0.0001], ["Ga", 0.4949, 0.4975, 0.9963], ["Ga", 0.6664, 0.8353, 0.0004], ["Ga", 0.4998, 0.0002, 0.9988], ["Ga", 0.6653, 0.3339, 0.9998], ["Ga", 0.8327, 0.6658, 0.9979], ["Ga", 0.8326, 0.167, 0.0023], ["N", 0.1662, 0.6648, 0.0137], ["N", 0.3318, 0.9997, 0.0137], ["N", 0.1651, 0.164, 0.0154], ["N", 0.3327, 0.5, 0.0142], ["N", 0.499, 0.8338, 0.0143], ["N", 0.4969, 0.3332, 0.013], ["N", 0.6639, 0.6649, 0.0122], ["N", 0.8322, 0.9989, 0.0149], ["N", 0.6646, 0.1674, 0.0143], ["N", 0.8296, 0.4994, 0.0145], ["N", 0.997, 0.829, 0.0146], ["N", 0.9991, 0.3325, 0.0157], ["Ga", 0.1667, 0.6662, 0.0575], ["Ga", 0.3335, 0.0002, 0.0575], ["Ga", 0.1667, 0.166, 0.0585], ["Ga", 0.3343, 0.5008, 0.0577], ["Ga", 0.4999, 0.8337, 0.0577], ["Ga", 0.4997, 0.334, 0.0571], ["Ga", 0.6664, 0.6658, 0.0566], ["Ga", 0.8332, 0.9995, 0.0582], ["Ga", 0.6658, 0.1669, 0.0578], ["Ga", 0.8327, 0.5002, 0.0576], ["Ga", 0.9991, 0.8319, 0.0578], ["Ga", 0.9999, 0.3337, 0.0585], ["N", 0.0, 0.5, 0.0722], ["N", 0.1667, 0.8333, 0.0722], ["N", 0.0, 0.0, 0.0722], ["N", 0.1667, 0.3333, 0.0722], ["N", 0.3333, 0.6667, 0.0722], ["N", 0.3333, 0.1667, 0.0722], ["N", 0.5, 0.5, 0.0722], ["N", 0.6667, 0.8333, 0.0722], ["N", 0.5, 0.0, 0.0722], ["N", 0.6667, 0.3333, 0.0722], ["N", 0.8333, 0.6667, 0.0722], ["N", 0.8333, 0.1667, 0.0722], ["Ga", 0.0, 0.5, 0.1158], ["Ga", 0.1667, 0.8333, 0.1158], ["Ga", 0.0, 0.0, 0.1158], ["Ga", 0.1667, 0.3333, 0.1158], ["Ga", 0.3333, 0.6667, 0.1158], ["Ga", 0.3333, 0.1667, 0.1158], ["Ga", 0.5, 0.5, 0.1158], ["Ga", 0.6667, 0.8333, 0.1158], ["Ga", 0.5, 0.0, 0.1158], ["Ga", 0.6667, 0.3333, 0.1158], ["Ga", 0.8333, 0.6667, 0.1158], ["Ga", 0.8333, 0.1667, 0.1158], ["N", 0.1667, 0.6667, 0.1301], ["N", 0.3333, 1.0, 0.1301], ["N", 0.1667, 0.1667, 0.1301], ["N", 0.3333, 0.5, 0.1301], ["N", 0.5, 0.8333, 0.1301], ["N", 0.5, 0.3333, 0.1301], ["N", 0.6667, 0.6667, 0.1301], ["N", 0.8333, 1.0, 0.1301], ["N", 0.6667, 0.1667, 0.1301], ["N", 0.8333, 0.5, 0.1301], ["N", 0.0, 0.8333, 0.1301], ["N", 1.0, 0.3333, 0.1301], ["Ga", 0.1667, 0.6667, 0.1737], ["Ga", 0.3333, 1.0, 0.1737], ["Ga", 0.1667, 0.1667, 0.1737], ["Ga", 0.3333, 0.5, 0.1737], ["Ga", 0.5, 0.8333, 0.1737], ["Ga", 0.5, 0.3333, 0.1737], ["Ga", 0.6667, 0.6667, 0.1737], ["Ga", 0.8333, 1.0, 0.1737], ["Ga", 0.6667, 0.1667, 0.1737], ["Ga", 0.8333, 0.5, 0.1737], ["Ga", 0.0, 0.8333, 0.1737], ["Ga", 1.0, 0.3333, 0.1737], ["N", 0.0, 0.5, 0.188], ["N", 0.1667, 0.8333, 0.188], ["N", 0.0, 0.0, 0.188], ["N", 0.1667, 0.3333, 0.188], ["N", 0.3333, 0.6667, 0.188], ["N", 0.3333, 0.1667, 0.188], ["N", 0.5, 0.5, 0.188], ["N", 0.6667, 0.8333, 0.188], ["N", 0.5, 0.0, 0.188], ["N", 0.6667, 0.3333, 0.188], ["N", 0.8333, 0.6667, 0.188], ["N", 0.8333, 0.1667, 0.188], ["Ga", 0.0, 0.5, 0.2316], ["Ga", 0.1667, 0.8333, 0.2316], ["Ga", 0.0, 0.0, 0.2316], ["Ga", 0.1667, 0.3333, 0.2316], ["Ga", 0.3333, 0.6667, 0.2316], ["Ga", 0.3333, 0.1667, 0.2316], ["Ga", 0.5, 0.5, 0.2316], ["Ga", 0.6667, 0.8333, 0.2316], ["Ga", 0.5, 0.0, 0.2316], ["Ga", 0.6667, 0.3333, 0.2316], ["Ga", 0.8333, 0.6667, 0.2316], ["Ga", 0.8333, 0.1667, 0.2316], ["N", 0.1667, 0.6667, 0.2459], ["N", 0.3333, 1.0, 0.2459], ["N", 0.1667, 0.1667, 0.2459], ["N", 0.3333, 0.5, 0.2459], ["N", 0.5, 0.8333, 0.2459], ["N", 0.5, 0.3333, 0.2459], ["N", 0.6667, 0.6667, 0.2459], ["N", 0.8333, 1.0, 0.2459], ["N", 0.6667, 0.1667, 0.2459], ["N", 0.8333, 0.5, 0.2459], ["N", 0.0, 0.8333, 0.2459], ["N", 1.0, 0.3333, 0.2459], ["H", 0.3333, 1.0, 0.2686], ["H", 0.1667, 0.1667, 0.2686], ["H", 0.3333, 0.5, 0.2686], ["H", 0.5, 0.8333, 0.2686], ["H", 0.6667, 0.6667, 0.2686], ["H", 0.6667, 0.1667, 0.2686], ["H", 0.8333, 0.5, 0.2686], ["H", 0.0, 0.8333, 0.2686], ["H", 1.0, 0.3333, 0.2686], ["O", 0.8837, 0.6218, 0.7795], ["N", 0.5888, 0.4754, 0.8377], ["Hf", 0.6533, 0.6504, 0.6892], ["O", 0.1333, 0.1392, 0.9102], ["Zr", 0.1192, 0.9599, 0.9314], ["O", 0.6606, 0.2036, 0.7253], ["O", 0.2742, 0.4913, 0.8306], ["Hf", 0.7464, 0.4518, 0.8134], ["O", 0.7577, 0.8603, 0.7786], ["O", 0.4358, 0.2921, 0.9046], ["Zr", 0.5223, 0.6768, 0.9341], ["N", 0.7543, 0.7226, 0.7314], ["O", 0.7125, 0.481, 0.8944], ["O", 0.5987, 0.3984, 0.7789], ["Zr", 0.8328, 0.9853, 0.8147], ["O", 0.7333, 0.0512, 0.8498], ["O", 0.0087, 0.3593, 0.7283], ["O", 0.8261, 0.6626, 0.6689], ["N", 0.947, 0.4441, 0.9005], ["Hf", 0.4055, 0.4314, 0.8137], ["Hf", 0.9345, 0.882, 0.7524], ["O", 0.7431, 0.8173, 0.8444], ["N", 0.4435, 0.8446, 0.838], ["Zr", 0.4835, 0.1577, 0.9332], ["Zr", 0.1368, 0.5251, 0.879], ["O", 0.0077, 0.185, 0.7945], ["Hf", 0.5911, 0.8329, 0.8704], ["O", 0.9748, 0.8688, 0.8984], ["O", 0.4706, 0.612, 0.789], ["Zr", 0.1821, 0.504, 0.6936], ["O", 0.1643, 0.9066, 0.8389], ["O", 0.836, 0.6485, 0.9568], ["O", 0.8741, 0.6214, 0.8391], ["N", 0.1793, 0.663, 0.7226], ["Hf", 0.5801, 0.7437, 0.7545], ["N", 0.9716, 0.4709, 0.9589], ["O", 0.1733, 0.8343, 0.9588], ["Hf", 0.4802, 0.8355, 0.6921], ["O", 0.5067, 0.8588, 0.9092], ["N", 0.6945, 0.2863, 0.8413], ["Zr", 0.8554, 0.0235, 0.6929], ["O", 0.4907, 0.6661, 0.7146], ["N", 0.3365, 0.1679, 0.6668], ["N", 0.2306, 0.7192, 0.8944], ["Hf", 0.3015, 0.3286, 0.9306], ["O", 0.9938, 0.903, 0.7972], ["Hf", 0.8209, 0.4908, 0.9349], ["N", 0.4648, 0.4933, 0.9539], ["O", 0.3351, 0.669, 0.6674], ["Zr", 0.7267, 0.5291, 0.7446], ["N", 0.8497, 0.1753, 0.6712], ["Zr", 0.9558, 0.0334, 0.8866], ["Zr", 0.1742, 0.0898, 0.8138], ["Hf", 0.2453, 0.8552, 0.7457], ["O", 0.32, 0.1678, 0.9572], ["O", 0.1704, 0.7241, 0.7818], ["O", 0.5652, 0.4583, 0.7151], ["Zr", 0.0099, 0.3362, 0.9376], ["O", 0.4445, 0.0863, 0.8521], ["N", 0.5055, 0.0075, 0.9563], ["Hf", 0.8161, 0.2688, 0.8769], ["O", 0.6617, 0.848, 0.9583], ["N", 0.3188, 0.9912, 0.9086], ["O", 0.6609, 0.9332, 0.7255], ["Zr", 0.0506, 0.3732, 0.8127], ["N", 0.1542, 0.8499, 0.6685], ["O", 0.5043, 0.5044, 0.663], ["N", 0.8722, 0.5075, 0.7235], ["N", 0.9935, 0.0018, 0.6683], ["Hf", 0.3227, 0.8243, 0.9337], ["O", 0.1553, 0.313, 0.9618], ["Hf", 0.0384, 0.7395, 0.8139], ["O", 0.7198, 0.0661, 0.7919], ["Zr", 0.0141, 0.6807, 0.692], ["O", 0.4305, 0.9537, 0.723], ["O", 0.2048, 0.4274, 0.9086], ["O", 0.2596, 0.3884, 0.7218], ["O", 0.332, 0.2463, 0.8399], ["O", 0.3559, 0.6841, 0.9577], ["Hf", 0.155, 0.0096, 0.6911], ["O", 0.5204, 0.1161, 0.7843], ["Hf", 0.5863, 0.0759, 0.8247], ["O", 0.8899, 0.1726, 0.906], ["Hf", 0.6928, 0.0252, 0.9322], ["N", 0.5002, 0.9868, 0.6658], ["O", 0.2125, 0.365, 0.6664], ["Hf", 0.1149, 0.2684, 0.7512], ["N", 0.553, 0.6465, 0.8883], ["Zr", 0.7137, 0.6302, 0.8691], ["O", 0.8364, 0.1629, 0.961], ["O", 0.9056, 0.409, 0.7947], ["Hf", 0.2981, 0.8914, 0.8678], ["Hf", 0.4958, 0.1398, 0.6898], ["O", 0.2547, 0.012, 0.7798], ["O", 0.7523, 0.9223, 0.9014], ["Zr", 0.0239, 0.528, 0.7543], ["Zr", 0.3716, 0.3451, 0.6915], ["O", 0.647, 0.1704, 0.9059], ["O", 0.4585, 0.8297, 0.7701], ["N", 0.345, 0.1602, 0.7218], ["N", 0.6606, 0.307, 0.6692], ["Zr", 0.3307, 0.6889, 0.8064], ["O", 0.9978, 0.3243, 0.8545], ["N", 0.9942, 0.0695, 0.732], ["O", 0.6558, 0.3346, 0.9572], ["N", 0.0147, 0.5026, 0.6707], ["Zr", 0.5127, 0.2904, 0.8646], ["Zr", 0.4078, 0.2051, 0.7637], ["O", 0.1645, 0.4706, 0.7755], ["O", 0.0082, 0.9822, 0.9614], ["O", 0.6638, 0.8317, 0.6698], ["O", 0.136, 0.6223, 0.8325], ["Zr", 0.8251, 0.3298, 0.693], ["Hf", 0.6093, 0.0458, 0.7539], ["N", 0.0753, 0.8495, 0.7271], ["O", 0.0131, 0.0633, 0.8431], ["N", 0.2797, 0.2722, 0.7829]]}, "definitions": "The barrier for holes is the channel's valence edge less the insulator's, and that for electrons is the insulator's conduction edge less the channel's. By our own rule, the glass's valence edge passes over one filled level for every 20 anions, which in oxides usually puts it 0.2 to 0.7 eV under the highest, and with nitrogen can put it further. Its conduction edge passes over up to as many empty levels that are spread over fewer than ten atoms.", "run_times": ["r²SCAN and HSE06 on the channel's crystal (4 atoms): 11 s on 16 vCPUs (Intel Xeon).", "melt, quench and vibrations of the glass with PET-MAD, 6 runs (104 atoms): 1,840 to 3,046 s each on 4 vCPUs (AMD EPYC).", "r²SCAN relaxation of the glass in the DFT code, 6 runs (104 atoms): 248 to 1,018 s each on 16 vCPUs (Intel Xeon).", "levels of the glass in the DFT code, once with HSE06 and twice with dielectric-dependent PBE0, 6 runs (104 atoms): 419 to 1,537 s each on 16 vCPUs (Intel Xeon).", "melt and quench of the insulator on the channel with PET-MAD, 10 runs (285 atoms): 787 to 1,950 s each on 16 vCPUs (AMD EPYC).", "r²SCAN relaxation of the stack in the DFT code, 10 runs (375 atoms): 430 to 2,099 s each on 16 vCPUs (Intel Xeon)."]}